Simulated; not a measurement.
{"what": "the O 1s, In 3d and Zn 2p XPS lines at a defect", "defect": "interstitial O", "place": "5.8 Å into the amorphous InGa₃Zn₂O₈ from interface 1, amorphous InGa₃Zn₂O₈ under amorphous Al₂O₃", "stack": "amorphous Al₂O₃ on amorphous InGa₃Zn₂O₈", "series": ["XPS lines: interstitial O in a stack of amorphous Al₂O₃ on amorphous InGa₃Zn₂O₈, by its depth at interface 2, amorphous InGa₃Zn₂O₈ over amorphous Al₂O₃"], "model": "The clean cell has 270 atoms and is 11.0 × 11.0 Å in the plane. It repeats 14 Å of amorphous InGa₃Zn₂O₈ and 11 Å of amorphous Al₂O₃, with no vacuum. The periodic stack has 14 Å of amorphous InGa₃Zn₂O₈ and 11 Å of amorphous Al₂O₃, with two abrupt interfaces and no hydrogen. Both glasses were melted and quenched together, with walls to keep their cations from mixing, on the learned potential NEP89, and then annealed on the learned potential PET-MAD, while a restraint kept the layers from polarising along the normal. This one was chosen from 8 that r²SCAN relaxed, by their energies, gaps, built-in fields and odd coordinations. It was quenched as InGaZnO₄, and Ga then replaced half of the In, evenly in depth and on the sites with fewer neighbours. r²SCAN aged it by keeping whichever of 1022 local disturbances lowered it, and relaxed its atoms and its period at a fixed area. The glass rearranged on that replacement, with atoms moving by up to 2.2 Å, so a site may have other neighbours than in the InGaZnO₄ stack. It is one model of many possible local structures.", "method": "XPS binding energies by ΔSCF in VASP 6.6.1, with plane waves to 420 eV and PAW potentials, in the screened hybrid HSE06, the meta-GGA r²SCAN and the GGA PBEsol, each self-consistent. A binding energy is the total energy with one core electron taken from one atom, less the ground state's, with the atoms held. The valence electrons relax about the hole. The hole is spherical and has no spin, and the other core electrons are frozen, so there are no multiplets, spin–orbit splittings, satellites or widths. The structures were relaxed beforehand in our DFT code's HSE06. The runs have the one k-point (¼, ¼, ¼). The electron leaves the cell, and the hole's periodic images are removed by this study's own solution of Komsa and Pasquarello's model, with the layers' calculated optical permittivities. That leaves a lone hole at its nearest interface, with the thick layer on each side going on for ever, and with any layer of under 8.5 Å between them as it is. No layer has free carriers. The defect has the lowest form that a search found near its site, from starts that were built by rule or proposed by learned potentials. It's named as it was built, and its bonds show what it became. Only a few of the added and near atoms have a hole. Most near ones were picked for a bond to an added atom or for the largest change of their potential in our DFT code, so they aren't typical. Each charge has the spin that a search for lower electronic states found in our DFT code, and keeps it with the hole. Of the charges that stayed at the defect, those given are up to three that HSE06 has lowest as the Fermi level crosses the upper half of the gap of amorphous InGa₃Zn₂O₈, with the one at its top, and the neutral one of a bare O vacancy. None under −4 was tried, and those over +4 only for some impurities and added protons. The defect's own images are removed by that model too, with static permittivities, and its cell is lined up with the clean stack at the far atoms. The PAW files are Al_GW, Ga_d, In_d, O and Zn. VASP's warning from BRMIX comes once, as a charged cell's run starts from neutral atoms' densities, and is harmless there. Where mixing didn't settle, a run went on by direct minimisation, and any error from FEXCP is that first try's.", "known_errors": "Against measurements, this study's HSE06 values (r²SCAN's at metals) were off on average by 0.32 eV (28.4%) in 55 shifts of atoms at interfaces or defects (with the right sign in 50 of the 51 of 0.3 eV or more), 0.33 eV (12.1%) in 16 shifts between layers (with the right sign in 16 of the 16 of 0.3 eV or more) and 0.42 eV (42% of a typical shift of 1 eV) in 38 lines counted from another element's or from a metal's Fermi level. Our marks are 25% with nine right signs in ten for each of the first two groups, and 0.5 eV for the third. By those, the first misses. Without GeO₂'s values, whose miss led us to change Ge's PAW file, the first group was 0.29 eV (26.6%) off, and the first misses. 49 more measured values have no calculated one. A measured peak's assignment to a bonding is itself often inferred, and some were measured on another shell, as Ga's and Ge's 3d. Of the shifts in the first two groups, O's 12 were 0.50 eV (32.1%) off; In's 2 were 0.20 eV (41%) off, too small. As a test of the frozen core, HSE06's shifts between gas molecules were set against all-electron ΔSCF in PySCF: O 1s was, on average over 15 shifts, 0.02 eV (1%) off; In 3d was, in one shift, within 0.01 eV (1%); Zn 2p was, on average over 2 shifts, 0.07 eV (5%) too small. In r²SCAN, a cell of twice the area moved six shifts in three clean stacks by up to 0.04 eV (4% of a shift of 1 eV), and a 4 × 4 mesh of k-points by up to 0.01. A shift between two layers includes this model's interface dipole. Its error can only be judged from the band offsets, which have the functional's own error too. Over this study's defects the size checks average 0.02, 0.03 and 0.07 eV at charges 0, ±1 and ±2 (about 9, 3 and 6% of the initial-state changes), though far-reaching forms have none. At ±3 and ±4, where few have one, the correction for the defect's images averages 0.4 eV (25%). No higher charge has one, so those are the least sure. ", "notes": ["With the defect in charge 0, the added atom has displaced one of the stack's own, which leaves O242 as the interstitial, and the place and centre given are O242's; O242 lies 2.6 Å from its own site in the clean stack; 6 bonds beyond the defect's own atoms have formed or broken, so the changes include a rearrangement of the stack.", "With the defect in charge −2, the added atom has pushed one of the stack's own over 2 Å away; O242 lies 3.0 Å from its own site in the clean stack; 12 bonds beyond the defect's own atoms have formed or broken, so the changes include a rearrangement of the stack.", "A hole and its periodic images can pull an empty level under the filled ones, and the lowest state then has electrons in that level, which sudden photoemission need not put there. Where that happened or was likely, or the run didn't settle, the value is instead that of the state which direct minimisation reaches from the ground state's orbitals, with no empty bands, of which VASP warns. That is so in r²SCAN and PBEsol for O242 in charge 0."], "conventions": "A shift is positive where the binding energy is higher, and counts from a layer's mean line in the clean stack: O 1s, In 3d and Zn 2p from that of the amorphous InGa₃Zn₂O₈ and O 1s from that of the amorphous Al₂O₃. A mean line is that of the layer's regular inner atoms, with their mean initial state and the mean screening of up to three of them. A shift's initial-state part is that of the core's Kohn–Sham level in the ground state, and its final-state part is the rest, which comes from how the hole is screened. Where both layers have an element, each atom's shift counts from the layer in which it lies. No shift between the two layers is given, since this model's interface dipole is probably far from a real stack's. Each binding energy is calculated as a difference from the same line in a gas, and put on an absolute scale by the measured O 1s at 539.9 eV in H₂O (as given in Huang, J. Chem. Theory Comput., 20, 7990, 2024) and Zn 2p₃/₂ at 1029.1 eV in Zn (as given in J. Chem. Phys., 68, 696, 1978). A shift uses no measured value. The valence edge of amorphous InGa₃Zn₂O₈ is its bulk's, at the layer's middle in the clean stack, in each functional's own bands, and a crystal's includes spin–orbit coupling. Its distance from this cell's last filled level is our DFT code's, with r²SCAN's for PBEsol. A measurement from the Fermi level is higher by that level's height over the edge. An IAO charge is an atom's charge in our DFT code's intrinsic atomic orbitals, in HSE06, without the hole. Atoms keep their numbers in the clean stack. A depth counts from the plane that divides two layers, which an interface's own atoms can lie on either side of. Interface 1 is amorphous InGa₃Zn₂O₈ under amorphous Al₂O₃. Interface 2 is amorphous InGa₃Zn₂O₈ over amorphous Al₂O₃. Added atoms follow the last. A change is an atom's binding energy with the defect, less its own in the clean stack. Places in Å count from the defect's centre, with z across the layers. A size check is what a cell of twice the area, relaxed again, would add to a line's initial-state part, going by the potential at that atom in our DFT code's HSE06. The values don't include it.", "mean_lines_of_the_clean_stack": [{"line": "In 3d", "layer": "amorphous InGa₃Zn₂O₈", "inner_atoms": 6, "of_which_a_hole_counts_in_the_mean": 3, "shift_eV": "the zero", "In 3d binding energy from the valence edge of amorphous InGa₃Zn₂O₈, less that of gaseous InCl₃ from the vacuum, eV": {"HSE06": -11.11, "r²SCAN": -10.33, "PBEsol": -10.08}, "standard_deviation_of_their_initial_state_shifts_in_PBEsol_eV": 0.2, "slope_of_the_layer's_initial_state_shifts_along_z_in_PBEsol_eV_per_nm": 0.11, "part of the line that is screening by the other layers, in the continuum model, eV": 0.02}, {"line": "Zn 2p", "layer": "amorphous InGa₃Zn₂O₈", "inner_atoms": 12, "of_which_a_hole_counts_in_the_mean": 3, "shift_eV": "the zero", "Zn 2p₃/₂ binding energy from the valence edge of amorphous InGa₃Zn₂O₈, eV": {"HSE06": 1019.13, "r²SCAN": 1019.85, "PBEsol": 1019.98}, "standard_deviation_of_their_initial_state_shifts_in_PBEsol_eV": 0.38, "slope_of_the_layer's_initial_state_shifts_along_z_in_PBEsol_eV_per_nm": 0.11, "part of the line that is screening by the other layers, in the continuum model, eV": 0.04}, {"line": "O 1s", "layer": "amorphous InGa₃Zn₂O₈", "inner_atoms": 45, "of_which_a_hole_counts_in_the_mean": 3, "shift_eV": "the zero", "O 1s binding energy from the valence edge of amorphous InGa₃Zn₂O₈, eV": {"HSE06": 528.02, "r²SCAN": 528.86, "PBEsol": 529.22}, "standard_deviation_of_their_initial_state_shifts_in_PBEsol_eV": 0.39, "slope_of_the_layer's_initial_state_shifts_along_z_in_PBEsol_eV_per_nm": 0.11, "part of the line that is screening by the other layers, in the continuum model, eV": 0.03}, {"line": "O 1s", "layer": "amorphous Al₂O₃", "inner_atoms": 39, "of_which_a_hole_counts_in_the_mean": 3, "shift_eV": "the zero", "standard_deviation_of_their_initial_state_shifts_in_PBEsol_eV": 0.45, "slope_of_the_layer's_initial_state_shifts_along_z_in_PBEsol_eV_per_nm": -0.11, "part of the line that is screening by the other layers, in the continuum model, eV": -0.04}], "the_same_atoms_in_the_clean_stack": [{"atom": "In36", "place": "5.4 Å into the amorphous InGa₃Zn₂O₈ from interface 1", "bonds_angstrom": {"O75": 2.079, "O261": 2.158, "O206": 2.169, "O245": 2.198, "O242": 2.207, "O70": 2.402}, "iao_charge": 1.21, "In 3d shift, eV": {"HSE06": 0.11, "r²SCAN": 0.13, "PBEsol": 0.11}, "parts_of_PBEsol's_shift_eV": {"initial_state": 0.08, "final_state": 0.03}}, {"atom": "Zn57", "place": "5.9 Å into the amorphous InGa₃Zn₂O₈ from interface 2", "bonds_angstrom": {"O127": 1.97, "O100": 2.039, "O242": 2.047, "O140": 2.071}, "iao_charge": 1.53, "Zn 2p shift, eV": {"HSE06": 0.35, "r²SCAN": 0.32, "PBEsol": 0.29}, "parts_of_PBEsol's_shift_eV": {"initial_state": 0.19, "final_state": 0.1}}, {"atom": "O242", "place": "6.5 Å into the amorphous InGa₃Zn₂O₈ from interface 2", "bonds_angstrom": {"Ga37": 1.909, "Zn57": 2.047, "In36": 2.207, "In33": 2.345}, "iao_charge": -0.91, "O 1s shift, eV": {"HSE06": 0.01, "r²SCAN": 0.01, "PBEsol": 0.0}, "parts_of_PBEsol's_shift_eV": {"initial_state": 0.23, "final_state": -0.23}}], "with_the_defect": [{"charge": "0", "net_spin_moment_mu_B": 0, "Fermi levels at which our DFT code's HSE06 has it lowest of the charges that stayed at the defect, in eV over the valence edge of amorphous InGa₃Zn₂O₈ where that layer comes nearest, in a gap of 2.86 eV": [1.14, 1.62], "place": "5.8 Å into the amorphous InGa₃Zn₂O₈ from interface 1", "new_bonds_angstrom": {"In33–O271": 2.36, "In36–O271": 2.2, "Ga37–O271": 1.89, "Zn57–O271": 2.02, "O75–O242": 1.48, "O82–Al176": 2.14}, "broken_bonds_angstrom": {"In36–O75": 2.75, "Ga37–O242": 4.0, "Zn57–O242": 4.65, "O82–Al149": 2.57}, "atoms_with_a_hole": [{"atom": "O271", "which": "added, and now on one of the stack's own sites", "place": "6.4 Å into the amorphous InGa₃Zn₂O₈ from interface 2", "bonds_angstrom": {"Ga37": 1.889, "Zn57": 2.016, "In36": 2.201, "In33": 2.362}, "iao_charge": -0.92, "O 1s shift, eV": {"HSE06": -0.08, "r²SCAN": -0.08, "PBEsol": -0.08}, "parts_of_PBEsol's_shift_eV": {"initial_state": 0.09, "final_state": -0.17}, "size_check_eV": -0.04}, {"atom": "In36", "which": "bonded to the added O", "place": "5.6 Å into the amorphous InGa₃Zn₂O₈ from interface 1", "bonds_angstrom": {"O261": 2.067, "O242": 2.07, "O206": 2.159, "O271": 2.201, "O245": 2.251, "O70": 2.426}, "iao_charge": 1.24, "In 3d shift, eV": {"HSE06": 0.24, "r²SCAN": 0.25, "PBEsol": 0.21}, "parts_of_PBEsol's_shift_eV": {"initial_state": 0.19, "final_state": 0.02}, "change_eV": {"HSE06": 0.13, "r²SCAN": 0.12, "PBEsol": 0.1}, "parts_of_PBEsol's_change_eV": {"initial_state": 0.11, "final_state": -0.01}, "size_check_eV": -0.01}, {"atom": "Zn57", "which": "bonded to the added O", "place": "5.8 Å into the amorphous InGa₃Zn₂O₈ from interface 2", "bonds_angstrom": {"O127": 2.0, "O271": 2.016, "O100": 2.052, "O140": 2.098, "O232": 2.267}, "iao_charge": 1.53, "Zn 2p shift, eV": {"HSE06": 0.25, "r²SCAN": 0.22, "PBEsol": 0.2}, "parts_of_PBEsol's_shift_eV": {"initial_state": 0.13, "final_state": 0.07}, "change_eV": {"HSE06": -0.11, "r²SCAN": -0.1, "PBEsol": -0.09}, "parts_of_PBEsol's_change_eV": {"initial_state": -0.06, "final_state": -0.03}, "size_check_eV": -0.03}, {"atom": "O242", "which": "0.0 Å from the defect's centre", "place": "5.8 Å into the amorphous InGa₃Zn₂O₈ from interface 1", "bonds_angstrom": {"O75": 1.481, "In36": 2.07, "In33": 2.438}, "bond_angles_degrees": [100, 103, 118], "iao_charge": -0.46, "O 1s shift, eV": {"HSE06": 1.57, "r²SCAN": 1.5, "PBEsol": 1.43}, "parts_of_PBEsol's_shift_eV": {"initial_state": 1.35, "final_state": 0.08}, "change_eV": {"HSE06": 1.56, "r²SCAN": 1.49, "PBEsol": 1.43}, "parts_of_PBEsol's_change_eV": {"initial_state": 1.12, "final_state": 0.31}, "size_check_eV": -0.03}], "near_atoms_angstrom": {"O242": [0.0, 0.0, 0.0], "O75": [0.15, 0.62, 1.33], "In36": [1.26, -1.63, 0.21], "Ga6": [-1.64, 1.29, 0.79], "In33": [0.93, 1.19, -1.91], "O224": [-0.65, 2.4, -0.44], "Zn56": [1.97, 1.49, 1.11], "O245": [-0.75, -2.58, 0.55], "O271": [2.0, -0.91, -1.74], "O243": [-0.99, 0.63, -2.6], "O85": [-2.42, -0.32, 1.5], "Ga13": [-2.37, -1.71, 0.3], "O206": [2.7, -0.46, 1.31], "O237": [2.28, 2.03, -0.68], "Ga17": [-1.39, -1.18, -2.6], "O64": [-0.21, -2.46, -2.02], "O95": [-2.81, -1.19, -1.41], "Zn57": [3.91, -0.84, -2.38]}, "PBEsol's initial-state changes of the near atoms' lines, with no hole, eV": {"O242 1s": 1.12, "O75 1s": 1.78, "In36 3d": 0.11, "Ga6 2p": -0.02, "In33 3d": -0.01, "O224 1s": -0.11, "Zn56 2p": 0.18, "O245 1s": -0.11, "O243 1s": 0.05, "O85 1s": 0.12, "Ga13 2p": 0.01, "O206 1s": 0.23, "O237 1s": 0.13, "Ga17 2p": 0.06, "O64 1s": 0.12, "O95 1s": 0.02}}, {"charge": "−2", "net_spin_moment_mu_B": 0, "Fermi levels at which our DFT code's HSE06 has it lowest of the charges that stayed at the defect, in eV over the valence edge of amorphous InGa₃Zn₂O₈ where that layer comes nearest, in a gap of 2.86 eV": [1.63, 2.86], "place": "6.5 Å into the amorphous InGa₃Zn₂O₈ from interface 2", "new_bonds_angstrom": {"Ga3–O103": 2.21, "Ga6–O242": 2.02, "Ga13–O242": 1.96, "Ga17–O242": 1.98, "In33–O271": 2.29, "In36–O271": 2.25, "Ga37–O271": 1.9, "Zn57–O271": 2.04, "Zn60–O95": 2.1, "O82–Al176": 2.06}, "broken_bonds_angstrom": {"Ga6–O258": 2.76, "In33–O242": 2.97, "Ga37–O242": 3.71, "Zn57–O242": 4.98, "O82–Al149": 2.73, "Al146–O213": 2.51}, "atoms_with_a_hole": [{"atom": "O271", "which": "added", "place": "6.5 Å into the amorphous InGa₃Zn₂O₈ from interface 2", "bonds_angstrom": {"Ga37": 1.899, "Zn57": 2.036, "In36": 2.251, "In33": 2.292}, "iao_charge": -0.91, "O 1s shift, eV": {"HSE06": -0.36, "r²SCAN": -0.34, "PBEsol": -0.31}, "parts_of_PBEsol's_shift_eV": {"initial_state": -0.11, "final_state": -0.2}}, {"atom": "In36", "which": "bonded to the added O", "place": "5.4 Å into the amorphous InGa₃Zn₂O₈ from interface 1", "bonds_angstrom": {"O75": 2.185, "O206": 2.227, "O261": 2.237, "O242": 2.239, "O245": 2.246, "O271": 2.251, "O70": 2.474}, "iao_charge": 1.21, "In 3d shift, eV": {"HSE06": -0.35, "r²SCAN": -0.29, "PBEsol": -0.31}, "parts_of_PBEsol's_shift_eV": {"initial_state": -0.33, "final_state": 0.02}, "change_eV": {"HSE06": -0.46, "r²SCAN": -0.42, "PBEsol": -0.42}, "parts_of_PBEsol's_change_eV": {"initial_state": -0.41, "final_state": -0.01}}, {"atom": "Zn57", "which": "bonded to the added O", "place": "5.9 Å into the amorphous InGa₃Zn₂O₈ from interface 2", "bonds_angstrom": {"O127": 2.001, "O140": 2.035, "O271": 2.036, "O100": 2.051}, "iao_charge": 1.53, "Zn 2p shift, eV": {"HSE06": -0.04, "r²SCAN": -0.04, "PBEsol": -0.04}, "parts_of_PBEsol's_shift_eV": {"initial_state": -0.17, "final_state": 0.13}, "change_eV": {"HSE06": -0.39, "r²SCAN": -0.36, "PBEsol": -0.33}, "parts_of_PBEsol's_change_eV": {"initial_state": -0.36, "final_state": 0.03}}, {"atom": "O242", "which": "3.0 Å from the defect's centre", "place": "6.3 Å into the amorphous InGa₃Zn₂O₈ from interface 1", "bonds_angstrom": {"Ga13": 1.962, "Ga17": 1.976, "Ga6": 2.019, "In36": 2.239}, "iao_charge": -0.8, "O 1s shift, eV": {"HSE06": -1.1, "r²SCAN": -1.07, "PBEsol": -0.99}, "parts_of_PBEsol's_shift_eV": {"initial_state": -0.98, "final_state": -0.01}, "change_eV": {"HSE06": -1.11, "r²SCAN": -1.08, "PBEsol": -0.99}, "parts_of_PBEsol's_change_eV": {"initial_state": -1.21, "final_state": 0.22}}], "near_atoms_angstrom": {"O271": [0.0, 0.0, 0.0], "Ga37": [-0.46, -1.33, -1.27], "Zn57": [1.96, 0.02, -0.56], "In36": [-0.8, -0.58, 2.02], "In33": [-0.88, 2.09, -0.32], "O100": [1.28, -1.02, -2.19], "O64": [-2.18, -1.77, -0.5], "O242": [-2.69, 0.3, 1.21], "O131": [-1.34, -0.4, -2.61], "O261": [0.2, -2.54, 1.6], "O237": [0.52, 2.85, 0.94], "O206": [1.04, 0.29, 2.93], "O247": [0.01, 2.4, -2.21], "Zn45": [0.05, 0.8, -3.21], "Ga17": [-3.27, -0.24, -0.6], "O243": [-2.82, 1.52, -1.05], "O127": [2.74, 1.85, -0.7]}, "PBEsol's initial-state changes of the near atoms' lines, with no hole, eV": {"Ga37 2p": -0.35, "Zn57 2p": -0.36, "In36 3d": -0.41, "In33 3d": -0.3, "O100 1s": -0.37, "O64 1s": -0.43, "O242 1s": -1.21, "O131 1s": -0.61, "O261 1s": -0.49, "O237 1s": -0.31, "O206 1s": -0.71, "O247 1s": -0.3, "Zn45 2p": -0.38, "Ga17 2p": -0.46, "O243 1s": -0.53, "O127 1s": -0.36}}], "agreement_of_the_functionals_on_the_changes": {"margin": 0.1, "all methods": {"on_each_atom's_sign": {"agree": 4, "disagree": 0, "too_close_to_tell": 2}, "on_each_pair's_order": {"agree": 14, "disagree": 0, "too_close_to_tell": 1}}, "r²SCAN against HSE06": {"on_each_atom's_sign": {"agree": 5, "disagree": 0, "too_close_to_tell": 1}, "on_each_pair's_order": {"agree": 14, "disagree": 0, "too_close_to_tell": 1}, "mean_difference": 0.005, "mean_absolute_difference_as_percent_of_the_mean_size": 5.1, "mean_absolute_difference_in_changes_between_atoms_as_percent_of_their_mean_size": 4.5}, "PBEsol against HSE06": {"on_each_atom's_sign": {"agree": 4, "disagree": 0, "too_close_to_tell": 2}, "on_each_pair's_order": {"agree": 14, "disagree": 0, "too_close_to_tell": 1}, "mean_difference": 0.0133, "mean_absolute_difference_as_percent_of_the_mean_size": 10.6, "mean_absolute_difference_in_changes_between_atoms_as_percent_of_their_mean_size": 10.0}}, "median minutes for one hole on 32 CPUs, with each functional starting from the last one's orbitals": {"PBEsol": 7.2, "r²SCAN": 5.4, "HSE06": 66.3}, "run_times": ["single points of the ground state in VASP, in PBEsol, then r²SCAN, then HSE06, 3 runs (270 to 271 atoms): 5,965 to 7,436 s each on 32 vCPUs (AMD EPYC).", "single points with a core hole in VASP, in PBEsol, then r²SCAN, then HSE06, 23 runs (270 to 271 atoms): 3,275 to 7,929 s each on 32 vCPUs (AMD EPYC, Intel Xeon).", "single points with a core hole and no empty bands in VASP, from PBEsol's ground state, in PBEsol, then r²SCAN (271 atoms): 1,159 s on 32 vCPUs (AMD EPYC)."]}